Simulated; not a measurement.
{"material": "amorphous Al₁O₀.₃₃N₀.₇₈ on 4H-SiC", "family": "amorphous insulators on GaN and silicon carbide", "design": {"channel": "4H-SiC", "host": "Al", "guest": null, "share": 0.4, "nitrogen": 0.7}, "what": "one periodic stack of amorphous Al₁O₀.₃₃N₀.₇₈ and 4H-SiC(0001), with two interfaces", "formula": "Al63C120H24N55O24Si120", "method": "Quenched from the melt with the learned potential PET-MAD, and partly relaxed in r²SCAN with the channel's inner planes held. The barriers use this stack's line-up, HSE06 edges for the channel, and dielectric-dependent PBE0 edges for the vibrating glass. The channel is two mirrored halves, whose backs are capped with hydrogen and face each other across a gap.", "check_against_measurements": {"summary": "Barriers for holes were compared with 18 photoemission values from three groups, mostly of simple oxides on GaN. A change of insulator within one group's values was 0.63 eV off, against 1.03 eV for predicting no change, but among the metal oxides alone it was hardly better than predicting no change. Barriers for electrons failed the same check (1.6 eV off, no better than no change), and oxynitrides, the interface's own dipole and the other properties are unchecked.", "properties": {"barrier for holes": {"bar": "missed, with an error in a change of 0.63 eV, where 0.5 was allowed and predicting no change gives 1.03", "least_change_taken_as_resolved": "0.65 eV"}}, "failed": {"barrier for electrons": "an error in a change of 1.63 eV, against a bar of 0.50 and 1.60 for predicting no change"}}, "known_limit": "Against 12 measured cases on GaN and SiC, ten of this method's conduction edges were within about 0.8 eV, as often high as low. MgO's was about 3 eV too low, and that of an oxide of Al and Ti 1.5 eV too high. So a change in the barrier for electrons between insulators was no better than predicting none.", "caveats": ["By our own rule, a cell is partly crystallised if its cations' strongest Bragg peak is over half a perfect crystal's. Glassy ones have 0.15 to 0.4 of it, and some lie between.", "The hybrid's gaps of these glasses can miss those of real films by about 2 eV either way. Silica's is 9.9 eV against a measured 8.9 (Afanas'ev and Stesmans, 2000), and MgO's barriers on GaN are 2.3 eV for holes and 0.1 for electrons, against a measured 1.2 and 2.8 (Supardan and colleagues, 2019)."], "quench_ps": 13.8, "partly_crystallised": false, "strongest_bragg_peak_of_the_cations": 0.42, "barriers_ev": {"electrons": 0.715, "holes": 0.511}, "r2scan_gap_at_one_k_point_ev": 2.028, "largest_force_left_ev_angstrom": 0.04, "structure_from_learned_potential": {"lattice_angstrom": [[9.228, 5.328, 0.0], [-9.228, 5.328, 0.0], [0.0, 0.0, 45.49]], "sites_fractional": [["Si", 0.0058, 0.505, 0.6021], ["Si", 0.1709, 0.8382, 0.6026], ["Si", 0.0046, 0.0034, 0.6014], ["Si", 0.1694, 0.3354, 0.6041], ["Si", 0.3383, 0.6741, 0.6021], ["Si", 0.3381, 0.1711, 0.6024], ["Si", 0.5082, 0.5114, 0.6032], ["Si", 0.6742, 0.8452, 0.6026], ["Si", 0.5049, 0.0092, 0.6035], ["Si", 0.6727, 0.3438, 0.6043], ["Si", 0.8394, 0.6744, 0.6013], ["Si", 0.8374, 0.1768, 0.6031], ["C", 0.1701, 0.6707, 0.5886], ["C", 0.3386, 0.0062, 0.5883], ["C", 0.1722, 0.1715, 0.5889], ["C", 0.3376, 0.5043, 0.5898], ["C", 0.5049, 0.8416, 0.589], ["C", 0.5048, 0.3411, 0.5903], ["C", 0.6715, 0.6753, 0.5883], ["C", 0.8389, 0.0095, 0.5887], ["C", 0.6703, 0.1754, 0.5895], ["C", 0.8383, 0.5051, 0.5891], ["C", 0.0047, 0.8378, 0.5877], ["C", 0.0043, 0.3385, 0.5885], ["Si", 0.167, 0.6671, 0.5471], ["Si", 0.3343, 0.0009, 0.5471], ["Si", 0.1676, 0.1675, 0.5472], ["Si", 0.3339, 0.5005, 0.5476], ["Si", 0.5007, 0.8349, 0.5473], ["Si", 0.5008, 0.3346, 0.5476], ["Si", 0.667, 0.6683, 0.547], ["Si", 0.834, 0.0017, 0.5472], ["Si", 0.6671, 0.1682, 0.5476], ["Si", 0.834, 0.5002, 0.5472], ["Si", 0.0008, 0.8341, 0.5468], ["Si", 0.0006, 0.3338, 0.5472], ["C", 0.1667, 0.5, 0.5334], ["C", 0.3333, 0.8333, 0.5334], ["C", 0.1667, 1.0, 0.5334], ["C", 0.3333, 0.3333, 0.5334], ["C", 0.5, 0.6667, 0.5334], ["C", 0.5, 0.1667, 0.5334], ["C", 0.6667, 0.5, 0.5334], ["C", 0.8333, 0.8333, 0.5334], ["C", 0.6667, 1.0, 0.5334], ["C", 0.8333, 0.3333, 0.5334], ["C", 0.0, 0.6667, 0.5334], ["C", 0.0, 0.1667, 0.5334], ["Si", 0.1667, 0.5, 0.4917], ["Si", 0.3333, 0.8333, 0.4917], ["Si", 0.1667, 1.0, 0.4917], ["Si", 0.3333, 0.3333, 0.4917], ["Si", 0.5, 0.6667, 0.4917], ["Si", 0.5, 0.1667, 0.4917], ["Si", 0.6667, 0.5, 0.4917], ["Si", 0.8333, 0.8333, 0.4917], ["Si", 0.6667, 1.0, 0.4917], ["Si", 0.8333, 0.3333, 0.4917], ["Si", 0.0, 0.6667, 0.4917], ["Si", 0.0, 0.1667, 0.4917], ["C", 0.1667, 0.6667, 0.4779], ["C", 0.3333, 0.0, 0.4779], ["C", 0.1667, 0.1667, 0.4779], ["C", 0.3333, 0.5, 0.4779], ["C", 0.5, 0.8333, 0.4779], ["C", 0.5, 0.3333, 0.4779], ["C", 0.6667, 0.6667, 0.4779], ["C", 0.8333, 0.0, 0.4779], ["C", 0.6667, 0.1667, 0.4779], ["C", 0.8333, 0.5, 0.4779], ["C", 0.0, 0.8333, 0.4779], ["C", 0.0, 0.3333, 0.4779], ["Si", 0.1667, 0.6667, 0.4364], ["Si", 0.3333, 0.0, 0.4364], ["Si", 0.1667, 0.1667, 0.4364], ["Si", 0.3333, 0.5, 0.4364], ["Si", 0.5, 0.8333, 0.4364], ["Si", 0.5, 0.3333, 0.4364], ["Si", 0.6667, 0.6667, 0.4364], ["Si", 0.8333, 0.0, 0.4364], ["Si", 0.6667, 0.1667, 0.4364], ["Si", 0.8333, 0.5, 0.4364], ["Si", 0.0, 0.8333, 0.4364], ["Si", 0.0, 0.3333, 0.4364], ["C", 1.0, 0.5, 0.4227], ["C", 0.1667, 0.8333, 0.4227], ["C", 0.0, 0.0, 0.4227], ["C", 0.1667, 0.3333, 0.4227], ["C", 0.3333, 0.6667, 0.4227], ["C", 0.3333, 0.1667, 0.4227], ["C", 0.5, 0.5, 0.4227], ["C", 0.6667, 0.8333, 0.4227], ["C", 0.5, 1.0, 0.4227], ["C", 0.6667, 0.3333, 0.4227], ["C", 0.8333, 0.6667, 0.4227], ["C", 0.8333, 0.1667, 0.4227], ["Si", 1.0, 0.5, 0.381], ["Si", 0.1667, 0.8333, 0.381], ["Si", 0.0, 0.0, 0.381], ["Si", 0.1667, 0.3333, 0.381], ["Si", 0.3333, 0.6667, 0.381], ["Si", 0.3333, 0.1667, 0.381], ["Si", 0.5, 0.5, 0.381], ["Si", 0.6667, 0.8333, 0.381], ["Si", 0.5, 1.0, 0.381], ["Si", 0.6667, 0.3333, 0.381], ["Si", 0.8333, 0.6667, 0.381], ["Si", 0.8333, 0.1667, 0.381], ["C", 0.1667, 0.6667, 0.3672], ["C", 0.3333, 0.0, 0.3672], ["C", 0.1667, 0.1667, 0.3672], ["C", 0.3333, 0.5, 0.3672], ["C", 0.5, 0.8333, 0.3672], ["C", 0.5, 0.3333, 0.3672], ["C", 0.6667, 0.6667, 0.3672], ["C", 0.8333, 0.0, 0.3672], ["C", 0.6667, 0.1667, 0.3672], ["C", 0.8333, 0.5, 0.3672], ["C", 0.0, 0.8333, 0.3672], ["C", 0.0, 0.3333, 0.3672], ["H", 0.1667, 0.6667, 0.3436], ["H", 0.3333, 0.0, 0.3436], ["H", 0.1667, 0.1667, 0.3436], ["H", 0.3333, 0.5, 0.3436], ["H", 0.5, 0.8333, 0.3436], ["H", 0.5, 0.3333, 0.3436], ["H", 0.6667, 0.6667, 0.3436], ["H", 0.8333, 0.0, 0.3436], ["H", 0.6667, 0.1667, 0.3436], ["H", 0.8333, 0.5, 0.3436], ["H", 0.0, 0.8333, 0.3436], ["H", 0.0, 0.3333, 0.3436], ["Si", 0.9995, 0.5001, 0.9995], ["Si", 0.1648, 0.8355, 0.9996], ["Si", 0.0018, 0.002, 0.0008], ["Si", 0.1629, 0.331, 0.9989], ["Si", 0.3299, 0.6655, 0.9981], ["Si", 0.3345, 0.1711, 0.9999], ["Si", 0.4987, 0.5047, 0.998], ["Si", 0.6694, 0.837, 0.0002], ["Si", 0.495, 0.997, 0.0013], ["Si", 0.6663, 0.3382, 0.0003], ["Si", 0.8356, 0.6697, 0.0012], ["Si", 0.8368, 0.1683, 0.9993], ["C", 0.1662, 0.6681, 0.0131], ["C", 0.3315, 0.0022, 0.0139], ["C", 0.1672, 0.1685, 0.0139], ["C", 0.3308, 0.5001, 0.0122], ["C", 0.4976, 0.8311, 0.0136], ["C", 0.4994, 0.3385, 0.0136], ["C", 0.6661, 0.6676, 0.0136], ["C", 0.8354, 0.0026, 0.0139], ["C", 0.6662, 0.1668, 0.0133], ["C", 0.8347, 0.502, 0.0137], ["C", 0.0006, 0.8355, 0.0145], ["C", 0.9998, 0.3345, 0.0136], ["Si", 0.1669, 0.6669, 0.0549], ["Si", 0.3328, 0.0004, 0.0554], ["Si", 0.167, 0.1673, 0.0554], ["Si", 0.333, 0.5001, 0.0546], ["Si", 0.4991, 0.8323, 0.0552], ["Si", 0.4997, 0.3346, 0.0551], ["Si", 0.666, 0.6663, 0.0552], ["Si", 0.8337, 0.0006, 0.0554], ["Si", 0.6668, 0.1667, 0.0551], ["Si", 0.8338, 0.5003, 0.0554], ["Si", 0.0003, 0.8338, 0.0557], ["Si", 0.0001, 0.3335, 0.0552], ["C", 0.1667, 0.5, 0.0691], ["C", 0.3333, 0.8333, 0.0691], ["C", 0.1667, 1.0, 0.0691], ["C", 0.3333, 0.3333, 0.0691], ["C", 0.5, 0.6667, 0.0691], ["C", 0.5, 0.1667, 0.0691], ["C", 0.6667, 0.5, 0.0691], ["C", 0.8333, 0.8333, 0.0691], ["C", 0.6667, 1.0, 0.0691], ["C", 0.8333, 0.3333, 0.0691], ["C", 0.0, 0.6667, 0.0691], ["C", 0.0, 0.1667, 0.0691], ["Si", 0.1667, 0.5, 0.1107], ["Si", 0.3333, 0.8333, 0.1107], ["Si", 0.1667, 1.0, 0.1107], ["Si", 0.3333, 0.3333, 0.1107], ["Si", 0.5, 0.6667, 0.1107], ["Si", 0.5, 0.1667, 0.1107], ["Si", 0.6667, 0.5, 0.1107], ["Si", 0.8333, 0.8333, 0.1107], ["Si", 0.6667, 1.0, 0.1107], ["Si", 0.8333, 0.3333, 0.1107], ["Si", 0.0, 0.6667, 0.1107], ["Si", 0.0, 0.1667, 0.1107], ["C", 0.1667, 0.6667, 0.1246], ["C", 0.3333, 0.0, 0.1246], ["C", 0.1667, 0.1667, 0.1246], ["C", 0.3333, 0.5, 0.1246], ["C", 0.5, 0.8333, 0.1246], ["C", 0.5, 0.3333, 0.1246], ["C", 0.6667, 0.6667, 0.1246], ["C", 0.8333, 0.0, 0.1246], ["C", 0.6667, 0.1667, 0.1246], ["C", 0.8333, 0.5, 0.1246], ["C", 0.0, 0.8333, 0.1246], ["C", 0.0, 0.3333, 0.1246], ["Si", 0.1667, 0.6667, 0.1661], ["Si", 0.3333, 0.0, 0.1661], ["Si", 0.1667, 0.1667, 0.1661], ["Si", 0.3333, 0.5, 0.1661], ["Si", 0.5, 0.8333, 0.1661], ["Si", 0.5, 0.3333, 0.1661], ["Si", 0.6667, 0.6667, 0.1661], ["Si", 0.8333, 0.0, 0.1661], ["Si", 0.6667, 0.1667, 0.1661], ["Si", 0.8333, 0.5, 0.1661], ["Si", 0.0, 0.8333, 0.1661], ["Si", 0.0, 0.3333, 0.1661], ["C", 1.0, 0.5, 0.1798], ["C", 0.1667, 0.8333, 0.1798], ["C", 0.0, 0.0, 0.1798], ["C", 0.1667, 0.3333, 0.1798], ["C", 0.3333, 0.6667, 0.1798], ["C", 0.3333, 0.1667, 0.1798], ["C", 0.5, 0.5, 0.1798], ["C", 0.6667, 0.8333, 0.1798], ["C", 0.5, 1.0, 0.1798], ["C", 0.6667, 0.3333, 0.1798], ["C", 0.8333, 0.6667, 0.1798], ["C", 0.8333, 0.1667, 0.1798], ["Si", 1.0, 0.5, 0.2214], ["Si", 0.1667, 0.8333, 0.2214], ["Si", 0.0, 0.0, 0.2214], ["Si", 0.1667, 0.3333, 0.2214], ["Si", 0.3333, 0.6667, 0.2214], ["Si", 0.3333, 0.1667, 0.2214], ["Si", 0.5, 0.5, 0.2214], ["Si", 0.6667, 0.8333, 0.2214], ["Si", 0.5, 1.0, 0.2214], ["Si", 0.6667, 0.3333, 0.2214], ["Si", 0.8333, 0.6667, 0.2214], ["Si", 0.8333, 0.1667, 0.2214], ["C", 0.1667, 0.6667, 0.2353], ["C", 0.3333, 0.0, 0.2353], ["C", 0.1667, 0.1667, 0.2353], ["C", 0.3333, 0.5, 0.2353], ["C", 0.5, 0.8333, 0.2353], ["C", 0.5, 0.3333, 0.2353], ["C", 0.6667, 0.6667, 0.2353], ["C", 0.8333, 0.0, 0.2353], ["C", 0.6667, 0.1667, 0.2353], ["C", 0.8333, 0.5, 0.2353], ["C", 0.0, 0.8333, 0.2353], ["C", 0.0, 0.3333, 0.2353], ["H", 0.1667, 0.6667, 0.2588], ["H", 0.3333, 0.0, 0.2588], ["H", 0.1667, 0.1667, 0.2588], ["H", 0.3333, 0.5, 0.2588], ["H", 0.5, 0.8333, 0.2588], ["H", 0.5, 0.3333, 0.2588], ["H", 0.6667, 0.6667, 0.2588], ["H", 0.8333, 0.0, 0.2588], ["H", 0.6667, 0.1667, 0.2588], ["H", 0.8333, 0.5, 0.2588], ["H", 0.0, 0.8333, 0.2588], ["H", 0.0, 0.3333, 0.2588], ["N", 0.921, 0.6614, 0.7927], ["O", 0.6611, 0.0365, 0.6981], ["Al", 0.8203, 0.118, 0.8737], ["N", 0.5033, 0.1868, 0.7003], ["O", 0.0872, 0.2114, 0.7917], ["O", 0.8313, 0.1586, 0.7511], ["Al", 0.6756, 0.355, 0.7153], ["Al", 0.5, 0.0193, 0.7132], ["Al", 0.468, 0.6881, 0.7588], ["O", 0.5396, 0.3529, 0.9097], ["N", 0.5609, 0.6064, 0.8823], ["N", 0.456, 0.5243, 0.7408], ["N", 0.1967, 0.2203, 0.7294], ["Al", 0.7902, 0.0179, 0.7226], ["Al", 0.1472, 0.6623, 0.9449], ["N", 0.1611, 0.8368, 0.9611], ["Al", 0.0499, 0.0536, 0.7117], ["Al", 0.4299, 0.4092, 0.882], ["O", 0.0108, 0.5028, 0.9632], ["Al", 0.6229, 0.1563, 0.8294], ["N", 0.1052, 0.0881, 0.8486], ["N", 0.2511, 0.3082, 0.9051], ["Al", 0.1557, 0.6312, 0.887], ["N", 0.5094, 0.0176, 0.6428], ["N", 0.8198, 0.8011, 0.9184], ["Al", 0.1209, 0.2557, 0.8306], ["N", 0.1059, 0.4287, 0.7468], ["O", 0.3479, 0.7631, 0.8823], ["Al", 0.3345, 0.8461, 0.6561], ["O", 0.3471, 0.5826, 0.7899], ["Al", 0.1852, 0.8608, 0.7166], ["O", 0.7386, 0.6798, 0.7454], ["N", 0.632, 0.1274, 0.871], ["Al", 0.7835, 0.957, 0.9279], ["Al", 0.2458, 0.0455, 0.8293], ["N", 0.5901, 0.8843, 0.9106], ["Al", 0.6957, 0.5499, 0.6613], ["N", 0.0887, 0.5925, 0.8497], ["Al", 0.3457, 0.6959, 0.7069], ["N", 0.8314, 0.1716, 0.9609], ["Al", 0.1578, 0.386, 0.8797], ["N", 0.5102, 0.7042, 0.6943], ["Al", 0.9926, 0.2949, 0.9376], ["N", 0.047, 0.6834, 0.7336], ["Al", 0.5102, 0.3446, 0.9472], ["N", 0.7406, 0.3621, 0.8252], ["Al", 0.5125, 0.6888, 0.656], ["N", 0.1216, 0.0025, 0.9142], ["N", 0.1876, 0.5216, 0.6946], ["Al", 0.2032, 0.919, 0.891], ["Al", 0.4199, 0.1041, 0.7726], ["N", 0.2488, 0.9855, 0.751], ["N", 0.34, 0.6771, 0.6404], ["N", 0.6778, 0.8559, 0.641], ["O", 0.8348, 0.6759, 0.6369], ["O", 0.1207, 0.9709, 0.7983], ["Al", 0.3301, 0.1602, 0.7219], ["N", 0.3256, 0.6648, 0.958], ["Al", 0.4957, 0.9599, 0.8914], ["Al", 0.6118, 0.6286, 0.7122], ["Al", 0.5228, 0.2116, 0.8873], ["N", 0.6766, 0.3568, 0.6438], ["Al", 0.8703, 0.6282, 0.7498], ["N", 0.1559, 0.3306, 0.6416], ["N", 0.9948, 0.4268, 0.796], ["N", 0.3901, 0.0343, 0.9063], ["Al", 0.0267, 0.7186, 0.837], ["O", 0.5351, 0.0611, 0.7521], ["Al", 0.7907, 0.8461, 0.765], ["Al", 0.2902, 0.4785, 0.9385], ["Al", 0.7665, 0.6643, 0.814], ["O", 0.8411, 0.687, 0.965], ["Al", 0.6758, 0.0167, 0.6593], ["Al", 0.2895, 0.7566, 0.8348], ["Al", 0.9931, 0.852, 0.9401], ["Al", 0.9204, 0.9271, 0.8367], ["N", 0.8357, 0.1843, 0.6424], ["N", 0.6794, 0.0537, 0.8089], ["Al", 0.9889, 0.2857, 0.7715], ["N", 0.1722, 0.0013, 0.6945], ["N", 0.3384, 0.1746, 0.9611], ["Al", 0.4219, 0.5607, 0.8228], ["Al", 0.8337, 0.4456, 0.7893], ["Al", 0.6634, 0.1692, 0.9572], ["Al", 0.51, 0.7416, 0.8768], ["Al", 0.1691, 0.997, 0.6551], ["Al", 0.8442, 0.3559, 0.6581], ["Al", 0.6839, 0.6801, 0.9464], ["O", 0.3229, 0.7053, 0.7457], ["N", 0.4928, 0.9947, 0.9623], ["O", 0.3416, 0.1611, 0.6398], ["N", 0.0088, 0.004, 0.6393], ["Al", 0.0849, 0.1154, 0.8894], ["N", 0.139, 0.4874, 0.9125], ["Al", 0.0378, 0.5046, 0.7182], ["N", 0.733, 0.431, 0.7537], ["N", 0.2868, 0.4194, 0.8477], ["N", 0.6408, 0.8695, 0.7521], ["N", 0.2131, 0.8824, 0.8501], ["Al", 0.5037, 0.8317, 0.9475], ["O", 0.1129, 0.737, 0.9096], ["N", 0.6672, 0.835, 0.9627], ["Al", 0.6664, 0.0356, 0.7704], ["N", 0.1808, 0.8469, 0.6394], ["Al", 0.1848, 0.5774, 0.7756], ["Al", 0.178, 0.1655, 0.9417], ["N", 0.8733, 0.7348, 0.8501], ["Al", 0.5058, 0.1872, 0.6592], ["O", 0.5326, 0.5385, 0.6402], ["N", 0.3398, 0.8596, 0.6966], ["Al", 0.9962, 0.1638, 0.6557], ["O", 0.0137, 0.0056, 0.9642], ["O", 0.8546, 0.3962, 0.697], ["O", 0.626, 0.472, 0.6969], ["O", 0.0083, 0.4938, 0.6397], ["Al", 0.6623, 0.8927, 0.8253], ["N", 0.9039, 0.0413, 0.688], ["Al", 0.5516, 0.4521, 0.7638], ["Al", 0.8429, 0.8701, 0.6619], ["N", 0.9291, 0.1349, 0.909], ["N", 0.659, 0.331, 0.9629], ["Al", 0.9493, 0.4092, 0.8354], ["N", 0.7855, 0.8425, 0.805], ["N", 0.5016, 0.5099, 0.9582], ["O", 0.7649, 0.7181, 0.6845], ["N", 0.4406, 0.1444, 0.8126], ["O", 0.4415, 0.2631, 0.7559], ["Al", 0.1164, 0.0893, 0.7667], ["Al", 0.1234, 0.8217, 0.7761], ["Al", 0.5534, 0.3465, 0.8245], ["N", 0.9837, 0.2768, 0.8552], ["N", 0.5699, 0.5104, 0.8063], ["N", 0.4721, 0.7529, 0.8359], ["Al", 0.7599, 0.746, 0.8805], ["O", 0.4675, 0.2923, 0.8594], ["N", 0.1546, 0.3181, 0.9605], ["Al", 0.3315, 0.0069, 0.9459], ["Al", 0.2521, 0.4126, 0.7285], ["Al", 0.1805, 0.5024, 0.6557], ["N", 0.7732, 0.9292, 0.8609], ["N", 0.949, 0.9749, 0.7457], ["O", 0.2169, 0.7474, 0.7968]]}, "structure_after_r2scan": {"lattice_angstrom": [[9.228, 5.328, 0.0], [-9.228, 5.328, 0.0], [0.0, 0.0, 45.49]], "sites_fractional": [["Si", 0.0029, 0.5004, 0.602], ["Si", 0.1684, 0.8328, 0.6024], ["Si", 0.0019, 0.998, 0.6014], ["Si", 0.1661, 0.3295, 0.6041], ["Si", 0.3348, 0.6679, 0.6021], ["Si", 0.3346, 0.1657, 0.6024], ["Si", 0.5052, 0.5056, 0.6028], ["Si", 0.6705, 0.8388, 0.6025], ["Si", 0.5018, 0.003, 0.6035], ["Si", 0.6694, 0.3381, 0.6041], ["Si", 0.8367, 0.6701, 0.6014], ["Si", 0.8346, 0.1712, 0.603], ["C", 0.1676, 0.6658, 0.5884], ["C", 0.3364, 0.0018, 0.5883], ["C", 0.1695, 0.1666, 0.5888], ["C", 0.335, 0.4994, 0.5897], ["C", 0.5019, 0.8363, 0.589], ["C", 0.5018, 0.3359, 0.5902], ["C", 0.6692, 0.6705, 0.5881], ["C", 0.8362, 0.0044, 0.5888], ["C", 0.6677, 0.1703, 0.5896], ["C", 0.8357, 0.5012, 0.5893], ["C", 0.0021, 0.8331, 0.5877], ["C", 0.0016, 0.3341, 0.5885], ["Si", 0.1666, 0.6662, 0.547], ["Si", 0.334, 0.0003, 0.5472], ["Si", 0.1673, 0.1668, 0.5473], ["Si", 0.3334, 0.4995, 0.5476], ["Si", 0.5002, 0.834, 0.5473], ["Si", 0.5002, 0.3335, 0.5476], ["Si", 0.6668, 0.6677, 0.547], ["Si", 0.8337, 0.0009, 0.5472], ["Si", 0.6667, 0.1673, 0.5476], ["Si", 0.8337, 0.4997, 0.5473], ["Si", 0.0004, 0.8332, 0.5468], ["Si", 0.0001, 0.3331, 0.5472], ["C", 0.1667, 0.5, 0.5334], ["C", 0.3333, 0.8333, 0.5334], ["C", 0.1667, 1.0, 0.5334], ["C", 0.3333, 0.3333, 0.5334], ["C", 0.5, 0.6667, 0.5334], ["C", 0.5, 0.1667, 0.5334], ["C", 0.6667, 0.5, 0.5334], ["C", 0.8333, 0.8333, 0.5334], ["C", 0.6667, 1.0, 0.5334], ["C", 0.8333, 0.3333, 0.5334], ["C", 0.0, 0.6667, 0.5334], ["C", 0.0, 0.1667, 0.5334], ["Si", 0.1667, 0.5, 0.4917], ["Si", 0.3333, 0.8333, 0.4917], ["Si", 0.1667, 1.0, 0.4917], ["Si", 0.3333, 0.3333, 0.4917], ["Si", 0.5, 0.6667, 0.4917], ["Si", 0.5, 0.1667, 0.4917], ["Si", 0.6667, 0.5, 0.4917], ["Si", 0.8333, 0.8333, 0.4917], ["Si", 0.6667, 1.0, 0.4917], ["Si", 0.8333, 0.3333, 0.4917], ["Si", 0.0, 0.6667, 0.4917], ["Si", 0.0, 0.1667, 0.4917], ["C", 0.1667, 0.6667, 0.4779], ["C", 0.3333, 0.0, 0.4779], ["C", 0.1667, 0.1667, 0.4779], ["C", 0.3333, 0.5, 0.4779], ["C", 0.5, 0.8333, 0.4779], ["C", 0.5, 0.3333, 0.4779], ["C", 0.6667, 0.6667, 0.4779], ["C", 0.8333, 0.0, 0.4779], ["C", 0.6667, 0.1667, 0.4779], ["C", 0.8333, 0.5, 0.4779], ["C", 0.0, 0.8333, 0.4779], ["C", 0.0, 0.3333, 0.4779], ["Si", 0.1667, 0.6667, 0.4364], ["Si", 0.3333, 0.0, 0.4364], ["Si", 0.1667, 0.1667, 0.4364], ["Si", 0.3333, 0.5, 0.4364], ["Si", 0.5, 0.8333, 0.4364], ["Si", 0.5, 0.3333, 0.4364], ["Si", 0.6667, 0.6667, 0.4364], ["Si", 0.8333, 0.0, 0.4364], ["Si", 0.6667, 0.1667, 0.4364], ["Si", 0.8333, 0.5, 0.4364], ["Si", 0.0, 0.8333, 0.4364], ["Si", 0.0, 0.3333, 0.4364], ["C", 1.0, 0.5, 0.4227], ["C", 0.1667, 0.8333, 0.4227], ["C", 0.0, 0.0, 0.4227], ["C", 0.1667, 0.3333, 0.4227], ["C", 0.3333, 0.6667, 0.4227], ["C", 0.3333, 0.1667, 0.4227], ["C", 0.5, 0.5, 0.4227], ["C", 0.6667, 0.8333, 0.4227], ["C", 0.5, 1.0, 0.4227], ["C", 0.6667, 0.3333, 0.4227], ["C", 0.8333, 0.6667, 0.4227], ["C", 0.8333, 0.1667, 0.4227], ["Si", 1.0, 0.5, 0.381], ["Si", 0.1667, 0.8333, 0.381], ["Si", 0.0, 0.0, 0.381], ["Si", 0.1667, 0.3333, 0.381], ["Si", 0.3333, 0.6667, 0.381], ["Si", 0.3333, 0.1667, 0.381], ["Si", 0.5, 0.5, 0.381], ["Si", 0.6667, 0.8333, 0.381], ["Si", 0.5, 1.0, 0.381], ["Si", 0.6667, 0.3333, 0.381], ["Si", 0.8333, 0.6667, 0.381], ["Si", 0.8333, 0.1667, 0.381], ["C", 0.1667, 0.6667, 0.3672], ["C", 0.3333, 0.0, 0.3672], ["C", 0.1667, 0.1667, 0.3672], ["C", 0.3333, 0.5, 0.3672], ["C", 0.5, 0.8333, 0.3672], ["C", 0.5, 0.3333, 0.3672], ["C", 0.6667, 0.6667, 0.3672], ["C", 0.8333, 0.0, 0.3672], ["C", 0.6667, 0.1667, 0.3672], ["C", 0.8333, 0.5, 0.3672], ["C", 0.0, 0.8333, 0.3672], ["C", 0.0, 0.3333, 0.3672], ["H", 0.1667, 0.6667, 0.3436], ["H", 0.3333, 0.0, 0.3436], ["H", 0.1667, 0.1667, 0.3436], ["H", 0.3333, 0.5, 0.3436], ["H", 0.5, 0.8333, 0.3436], ["H", 0.5, 0.3333, 0.3436], ["H", 0.6667, 0.6667, 0.3436], ["H", 0.8333, 0.0, 0.3436], ["H", 0.6667, 0.1667, 0.3436], ["H", 0.8333, 0.5, 0.3436], ["H", 0.0, 0.8333, 0.3436], ["H", 0.0, 0.3333, 0.3436], ["Si", 0.997, 0.498, 0.0], ["Si", 0.1623, 0.8321, 0.0002], ["Si", 0.9991, 0.9977, 0.0005], ["Si", 0.1593, 0.3244, 0.9985], ["Si", 0.3264, 0.6612, 0.9987], ["Si", 0.3311, 0.1651, 0.9996], ["Si", 0.4952, 0.4988, 0.9982], ["Si", 0.6682, 0.8337, 0.9997], ["Si", 0.4941, 0.9939, 0.001], ["Si", 0.6641, 0.3353, 0.0002], ["Si", 0.8335, 0.6661, 0.002], ["Si", 0.8363, 0.1681, 0.999], ["C", 0.1646, 0.6658, 0.0137], ["C", 0.3306, 0.9987, 0.0139], ["C", 0.1649, 0.1639, 0.0138], ["C", 0.3278, 0.4957, 0.0121], ["C", 0.4965, 0.8281, 0.0133], ["C", 0.4963, 0.3339, 0.0136], ["C", 0.6635, 0.6641, 0.0136], ["C", 0.8336, 0.0002, 0.0134], ["C", 0.6647, 0.1642, 0.0132], ["C", 0.8321, 0.4987, 0.0142], ["C", 0.9985, 0.8326, 0.0148], ["C", 0.9994, 0.3326, 0.0137], ["Si", 0.1667, 0.6665, 0.0552], ["Si", 0.3327, 0.9999, 0.0554], ["Si", 0.1665, 0.1664, 0.0552], ["Si", 0.3321, 0.499, 0.0546], ["Si", 0.499, 0.8319, 0.0551], ["Si", 0.4991, 0.3337, 0.0551], ["Si", 0.6654, 0.6657, 0.0552], ["Si", 0.8335, 0.0002, 0.0551], ["Si", 0.6665, 0.1661, 0.055], ["Si", 0.8331, 0.4995, 0.0555], ["Si", 0.0, 0.8334, 0.0558], ["Si", 0.0, 0.333, 0.0551], ["C", 0.1667, 0.5, 0.0691], ["C", 0.3333, 0.8333, 0.0691], ["C", 0.1667, 1.0, 0.0691], ["C", 0.3333, 0.3333, 0.0691], ["C", 0.5, 0.6667, 0.0691], ["C", 0.5, 0.1667, 0.0691], ["C", 0.6667, 0.5, 0.0691], ["C", 0.8333, 0.8333, 0.0691], ["C", 0.6667, 1.0, 0.0691], ["C", 0.8333, 0.3333, 0.0691], ["C", 0.0, 0.6667, 0.0691], ["C", 0.0, 0.1667, 0.0691], ["Si", 0.1667, 0.5, 0.1107], ["Si", 0.3333, 0.8333, 0.1107], ["Si", 0.1667, 1.0, 0.1107], ["Si", 0.3333, 0.3333, 0.1107], ["Si", 0.5, 0.6667, 0.1107], ["Si", 0.5, 0.1667, 0.1107], ["Si", 0.6667, 0.5, 0.1107], ["Si", 0.8333, 0.8333, 0.1107], ["Si", 0.6667, 1.0, 0.1107], ["Si", 0.8333, 0.3333, 0.1107], ["Si", 0.0, 0.6667, 0.1107], ["Si", 0.0, 0.1667, 0.1107], ["C", 0.1667, 0.6667, 0.1246], ["C", 0.3333, 0.0, 0.1246], ["C", 0.1667, 0.1667, 0.1246], ["C", 0.3333, 0.5, 0.1246], ["C", 0.5, 0.8333, 0.1246], ["C", 0.5, 0.3333, 0.1246], ["C", 0.6667, 0.6667, 0.1246], ["C", 0.8333, 0.0, 0.1246], ["C", 0.6667, 0.1667, 0.1246], ["C", 0.8333, 0.5, 0.1246], ["C", 0.0, 0.8333, 0.1246], ["C", 0.0, 0.3333, 0.1246], ["Si", 0.1667, 0.6667, 0.1661], ["Si", 0.3333, 0.0, 0.1661], ["Si", 0.1667, 0.1667, 0.1661], ["Si", 0.3333, 0.5, 0.1661], ["Si", 0.5, 0.8333, 0.1661], ["Si", 0.5, 0.3333, 0.1661], ["Si", 0.6667, 0.6667, 0.1661], ["Si", 0.8333, 0.0, 0.1661], ["Si", 0.6667, 0.1667, 0.1661], ["Si", 0.8333, 0.5, 0.1661], ["Si", 0.0, 0.8333, 0.1661], ["Si", 0.0, 0.3333, 0.1661], ["C", 1.0, 0.5, 0.1798], ["C", 0.1667, 0.8333, 0.1798], ["C", 0.0, 0.0, 0.1798], ["C", 0.1667, 0.3333, 0.1798], ["C", 0.3333, 0.6667, 0.1798], ["C", 0.3333, 0.1667, 0.1798], ["C", 0.5, 0.5, 0.1798], ["C", 0.6667, 0.8333, 0.1798], ["C", 0.5, 1.0, 0.1798], ["C", 0.6667, 0.3333, 0.1798], ["C", 0.8333, 0.6667, 0.1798], ["C", 0.8333, 0.1667, 0.1798], ["Si", 1.0, 0.5, 0.2214], ["Si", 0.1667, 0.8333, 0.2214], ["Si", 0.0, 0.0, 0.2214], ["Si", 0.1667, 0.3333, 0.2214], ["Si", 0.3333, 0.6667, 0.2214], ["Si", 0.3333, 0.1667, 0.2214], ["Si", 0.5, 0.5, 0.2214], ["Si", 0.6667, 0.8333, 0.2214], ["Si", 0.5, 1.0, 0.2214], ["Si", 0.6667, 0.3333, 0.2214], ["Si", 0.8333, 0.6667, 0.2214], ["Si", 0.8333, 0.1667, 0.2214], ["C", 0.1667, 0.6667, 0.2353], ["C", 0.3333, 0.0, 0.2353], ["C", 0.1667, 0.1667, 0.2353], ["C", 0.3333, 0.5, 0.2353], ["C", 0.5, 0.8333, 0.2353], ["C", 0.5, 0.3333, 0.2353], ["C", 0.6667, 0.6667, 0.2353], ["C", 0.8333, 0.0, 0.2353], ["C", 0.6667, 0.1667, 0.2353], ["C", 0.8333, 0.5, 0.2353], ["C", 0.0, 0.8333, 0.2353], ["C", 0.0, 0.3333, 0.2353], ["H", 0.1667, 0.6667, 0.2588], ["H", 0.3333, 0.0, 0.2588], ["H", 0.1667, 0.1667, 0.2588], ["H", 0.3333, 0.5, 0.2588], ["H", 0.5, 0.8333, 0.2588], ["H", 0.5, 0.3333, 0.2588], ["H", 0.6667, 0.6667, 0.2588], ["H", 0.8333, 0.0, 0.2588], ["H", 0.6667, 0.1667, 0.2588], ["H", 0.8333, 0.5, 0.2588], ["H", 0.0, 0.8333, 0.2588], ["H", 0.0, 0.3333, 0.2588], ["N", 0.9023, 0.6246, 0.793], ["O", 0.6499, 0.0152, 0.6982], ["Al", 0.8023, 0.0847, 0.8724], ["N", 0.4918, 0.167, 0.7001], ["O", 0.071, 0.177, 0.7911], ["O", 0.8119, 0.1295, 0.7516], ["Al", 0.6648, 0.3346, 0.7148], ["Al", 0.4894, 0.9989, 0.713], ["Al", 0.4519, 0.6582, 0.7586], ["O", 0.5202, 0.3195, 0.9096], ["N", 0.5395, 0.5698, 0.8823], ["N", 0.4426, 0.4965, 0.7403], ["N", 0.1839, 0.1959, 0.7292], ["Al", 0.7789, 0.9932, 0.7226], ["Al", 0.1422, 0.6626, 0.947], ["N", 0.1578, 0.8331, 0.9619], ["Al", 0.0369, 0.0333, 0.7112], ["Al", 0.4075, 0.3725, 0.881], ["O", 0.007, 0.5085, 0.9643], ["Al", 0.6024, 0.1205, 0.8291], ["N", 0.0838, 0.0496, 0.8478], ["N", 0.2269, 0.2628, 0.9026], ["Al", 0.1347, 0.5957, 0.888], ["N", 0.505, 0.0076, 0.6429], ["N", 0.8041, 0.7703, 0.9177], ["Al", 0.1021, 0.2184, 0.8299], ["N", 0.0893, 0.3991, 0.7464], ["O", 0.3265, 0.7281, 0.8817], ["Al", 0.3288, 0.8343, 0.6563], ["O", 0.3307, 0.549, 0.7894], ["Al", 0.17, 0.8384, 0.7164], ["O", 0.7247, 0.6526, 0.7455], ["N", 0.6161, 0.0956, 0.8708], ["Al", 0.7628, 0.9209, 0.924], ["Al", 0.222, 0.005, 0.8288], ["N", 0.5681, 0.8488, 0.9096], ["Al", 0.6888, 0.5381, 0.661], ["N", 0.0657, 0.5556, 0.8506], ["Al", 0.332, 0.6743, 0.7071], ["N", 0.8322, 0.1779, 0.9612], ["Al", 0.143, 0.3512, 0.8788], ["N", 0.4938, 0.6786, 0.6943], ["Al", 0.9863, 0.266, 0.9355], ["N", 0.0336, 0.6613, 0.735], ["Al", 0.5022, 0.3328, 0.9469], ["N", 0.7208, 0.3248, 0.8244], ["Al", 0.5067, 0.6774, 0.6561], ["N", 0.1071, 0.9728, 0.9141], ["N", 0.1733, 0.5021, 0.6947], ["Al", 0.186, 0.8863, 0.8911], ["Al", 0.4004, 0.073, 0.7725], ["N", 0.2295, 0.9591, 0.751], ["N", 0.3345, 0.6669, 0.6404], ["N", 0.6717, 0.8455, 0.6409], ["O", 0.8297, 0.6717, 0.6372], ["O", 0.0977, 0.9294, 0.7978], ["Al", 0.317, 0.1372, 0.7218], ["N", 0.3178, 0.6582, 0.9586], ["Al", 0.4766, 0.9268, 0.8902], ["Al", 0.5986, 0.6063, 0.7122], ["Al", 0.5068, 0.1805, 0.8869], ["N", 0.6719, 0.3478, 0.6435], ["Al", 0.853, 0.5984, 0.7507], ["N", 0.1502, 0.3207, 0.6415], ["N", 0.9783, 0.3931, 0.796], ["N", 0.3744, 0.0036, 0.9057], ["Al", 0.0053, 0.6814, 0.8364], ["O", 0.5161, 0.0308, 0.7521], ["Al", 0.7746, 0.8185, 0.7646], ["Al", 0.2809, 0.475, 0.9405], ["Al", 0.7473, 0.6292, 0.8134], ["O", 0.8372, 0.6814, 0.9659], ["Al", 0.6732, 0.0067, 0.6594], ["Al", 0.2683, 0.7191, 0.8357], ["Al", 0.9803, 0.8355, 0.9409], ["Al", 0.8994, 0.8897, 0.8364], ["N", 0.8314, 0.1755, 0.6424], ["N", 0.6551, 0.0145, 0.8089], ["Al", 0.9738, 0.2539, 0.7709], ["N", 0.1587, 0.9791, 0.6943], ["N", 0.3329, 0.1634, 0.9607], ["Al", 0.4036, 0.5244, 0.8221], ["Al", 0.8168, 0.4114, 0.789], ["Al", 0.6625, 0.1673, 0.9569], ["Al", 0.4862, 0.703, 0.8767], ["Al", 0.1628, 0.9855, 0.655], ["Al", 0.8399, 0.3467, 0.6578], ["Al", 0.6754, 0.6641, 0.9473], ["O", 0.3066, 0.6754, 0.7458], ["N", 0.4923, 0.9899, 0.9618], ["O", 0.3363, 0.152, 0.6399], ["N", 0.0042, 0.9948, 0.6392], ["Al", 0.0664, 0.0793, 0.8885], ["N", 0.1269, 0.4518, 0.9118], ["Al", 0.0247, 0.4814, 0.7187], ["N", 0.717, 0.4015, 0.7535], ["N", 0.2692, 0.3821, 0.8469], ["N", 0.6237, 0.8395, 0.7517], ["N", 0.1915, 0.8448, 0.8503], ["Al", 0.4976, 0.8225, 0.9476], ["O", 0.1023, 0.7083, 0.9109], ["N", 0.6623, 0.8253, 0.9619], ["Al", 0.6463, 0.003, 0.7702], ["N", 0.1779, 0.8384, 0.6392], ["Al", 0.1682, 0.5441, 0.7759], ["Al", 0.1725, 0.1492, 0.9402], ["N", 0.852, 0.6974, 0.8499], ["Al", 0.5001, 0.1759, 0.659], ["O", 0.5286, 0.5296, 0.6397], ["N", 0.3276, 0.8396, 0.697], ["Al", 0.9913, 0.1533, 0.6559], ["O", 0.0101, 0.9961, 0.964], ["O", 0.8449, 0.3777, 0.6969], ["O", 0.6207, 0.4551, 0.6963], ["O", 0.0033, 0.4862, 0.6395], ["Al", 0.6413, 0.855, 0.8251], ["N", 0.8939, 0.0265, 0.6875], ["Al", 0.5348, 0.422, 0.7635], ["Al", 0.8363, 0.8543, 0.6612], ["N", 0.9088, 0.1002, 0.9084], ["N", 0.653, 0.3261, 0.963], ["Al", 0.9309, 0.3731, 0.8351], ["N", 0.7662, 0.8073, 0.8046], ["N", 0.4941, 0.4991, 0.9583], ["O", 0.7522, 0.7042, 0.6845], ["N", 0.4184, 0.1078, 0.8127], ["O", 0.4254, 0.2337, 0.7562], ["Al", 0.1, 0.0536, 0.7662], ["Al", 0.1071, 0.7856, 0.7753], ["Al", 0.5343, 0.311, 0.8238], ["N", 0.9672, 0.2414, 0.8546], ["N", 0.5515, 0.476, 0.8058], ["N", 0.4515, 0.7149, 0.8361], ["Al", 0.7385, 0.7083, 0.88], ["O", 0.4544, 0.2617, 0.8589], ["N", 0.1512, 0.3051, 0.9601], ["Al", 0.3262, 0.9956, 0.9455], ["Al", 0.2384, 0.3875, 0.7281], ["Al", 0.1747, 0.4919, 0.6557], ["N", 0.754, 0.8938, 0.8607], ["N", 0.9306, 0.9501, 0.7446], ["O", 0.1973, 0.7111, 0.7974]]}, "definitions": "The barrier for holes is the channel's valence edge less the insulator's, and that for electrons is the insulator's conduction edge less the channel's. By our own rule, the glass's valence edge passes over one filled level for every 20 anions, which in oxides usually puts it 0.2 to 0.7 eV under the highest, and with nitrogen can put it further. Its conduction edge passes over up to as many empty levels that are spread over fewer than ten atoms.", "run_times": ["r²SCAN and HSE06 on the channel's crystal (8 atoms): 8 s on 16 vCPUs (Intel Xeon).", "melt, quench and vibrations of the glass with PET-MAD, 6 runs (135 atoms): 2,981 to 3,969 s each on 4 vCPUs (AMD EPYC).", "r²SCAN relaxation of the glass in the DFT code, 6 runs (135 atoms): 101 to 313 s each on 16 vCPUs (AMD EPYC, Intel Xeon).", "levels of the glass in the DFT code, once with HSE06 and twice with dielectric-dependent PBE0, 6 runs (135 atoms): 125 to 267 s each on 16 vCPUs (AMD EPYC).", "melt and quench of the insulator on the channel with PET-MAD, 10 runs (310 atoms): 708 to 1,739 s each on 16 vCPUs (AMD EPYC, Intel Xeon).", "r²SCAN relaxation of the stack in the DFT code, 10 runs (406 atoms): 131 to 366 s each on 16 vCPUs (AMD EPYC, Intel Xeon)."]}